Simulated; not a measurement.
{"formula": "Li2ZrF6", "space_group": "P-31m", "property": "relaxed structure and ground state", "method": {"name": "optB88-vdW", "program": "VASP 6.6.1", "in_general": "The crystal is relaxed with density functional theory in VASP, a plane-wave PAW code, using optB88-vdW, a nonlocal van der Waals functional, with spin. DFT starts from a learned potential's guess (PET-MAD or PET-OMat) where that lies near the starting structure, and from the starting structure too where the guess goes far. A few collinear magnetic orders are tried wherever a moment survives, and the relaxation keeps the starting symmetry unless such an order lowers it. All this is at 0 K, for perfectly ordered crystals, without zero-point energy, spin–orbit coupling or a Hubbard U. VASP gives the energies, forces and stresses, and our own optimiser moves the atoms and the cell, with the stress corrected for the finite cutoff."}, "values": {"volume_Å3_per_atom": 11.15, "density_g_per_cm3": 3.63, "formation_energy_eV_per_atom": -3.643, "band_gap_eV": 6.78, "least_direct_gap_eV": 6.86, "magnetic_order": "none"}, "structure": {"cell": {"a": 4.983, "c": 4.664}, "sites": [["Li", "2c", "1/3", "2/3", 0], ["Zr", "1b", 0, 0, 0.5], ["F", "6k", 0.3302, 0, 0.2437]], "relaxed_in": "optB88-vdW", "starting_structure": "a measured one from the Crystallography Open Database", "before_relaxation": {"space_group": "P-31m", "cell": {"a": 4.973, "c": 4.658}, "sites": [["Li", "2c", "1/3", "2/3", 0], ["Zr", "1b", 0, 0, 0.5], ["F", "6k", 0.3276, 0, 0.245]]}}, "measured": ["Measured at an unlisted temperature: a = 4.973 Å and c = 4.658 Å (Brunton, Acta Crystallographica B 29, 2294, 1973; COD 2106851). The relaxed volume is 0.5% larger. In the measured cell, the relaxed fractional coordinates put every atom within 0.02 Å of its measured place."], "notes_on_the_results": {"notes": ["Relaxed Li₂ZrF₆: space group P-31m, 9 atoms in the primitive cell, 11.15 Å³ per atom, 3.63 g/cm³", "Neighbours: Li has 6 F at 2.02 Å [LiF₆ octahedron]. Zr has 6 F at 2.03 Å [ZrF₆ octahedron]. F has 2 Li at 2.02 Å and 1 Zr at 2.03 Å. The shortest Li–Li distance is 2.88 Å and Li–Zr 3.70 Å.", "Formation energy: −3.643 eV per atom, from bcc Li (space group Im-3m), hcp Zr (space group P6_3/mmc) and F₂ molecules.", "Magnetism: no moments survive from a start with parallel spins.", "Band gap (optB88-vdW): 6.78 eV, indirect, from Γ to M. The least direct gap is 6.86 eV, at a point near k = (0.44, 0, 0). Here k is in the reciprocal axes of the conventional cell."]}, "run_times": {"this_calculation": ["VASP, optB88-vdW single point, 2 runs (9 atoms): 49 s (4×4×4 k-mesh, spin-polarised, light settings) and 51 s (252 k-points) on 16 vCPUs (AMD EPYC).", "The learned potential PET-OMat, finite-difference Hessian to precondition DFT's relaxation (9 atoms): 9 s on 4 vCPUs (AMD EPYC).", "VASP, optB88-vdW relaxation (9 atoms, 4×4×4 k-mesh, 3 steps): 54 s on 16 vCPUs (Intel Xeon).", "VASP, optB88-vdW single point with band energies (9 atoms, 96 k-points, bands at 161 k-points): 78 s on 16 vCPUs (AMD EPYC).", "Together these used 62 vCPU-minutes."]}}